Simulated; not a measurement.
{"formula": "La5RhTe4", "space_group": "I4/mmm", "property": "relaxed structure and formation energy", "method": {"name": "r²SCAN+rVV10", "program": "dft"}, "notes": ["A learned potential took the relaxation's first steps, and DFT finished it. No distortion of lower symmetry was looked for, except any that an order of spins or orbitals brings, so the crystal may be unstable against one.", "The values with spin–orbit coupling rest on a further run, with no atom moved. All the others leave it out.", "The hull is built from a list of measured and predicted phases of these elements, in the same method. Most of those were relaxed by a learned potential and then loosely by DFT, which in a few left the potential's cell as it was.", "In our tests the cohesive energies of 22 transition metals missed by 0.4 eV per atom on average, and a compound carries its elements' errors in proportion.", "The states at the Fermi level are averaged over about 0.1 eV.", "A label such as La1 counts that element's sites, in the structure's order.", "The formation energy is relative to double hcp La, fcc Rh and trigonal Te.", "Our list of phases has no other structure of this formula, so none was compared."], "values": {"formation_energy_eV_per_atom": -1.59, "energy_above_hull_meV_per_atom": 40, "cohesive_energy_eV_per_atom": 5.29, "band_gap_eV": 0.0, "states_at_fermi_level_per_eV_per_atom": 0.56, "unenhanced_sommerfeld_coefficient_mJ_per_K2_per_mol_of_atoms": 1.32, "density_g_per_cm3": 6.68, "volume_Å3_per_atom": 32.51, "magnetic_order": "none", "formation_energy_with_spin_orbit_eV_per_atom": -1.584, "band_gap_with_spin_orbit_eV": 0.0, "states_at_fermi_level_with_spin_orbit_per_eV_per_atom": 0.56, "dimensions_of_bonding": 3, "is_polar": false, "nearest_neighbours_Å": {"La–Rh": 2.66, "La–Te": 3.22}, "neighbours": {"La1": "4 Rh at 3.20 Å and 2 Te at 3.22 Å", "La2": "6 Te (4 at 3.23, 1 at 3.26 and 1 at 3.28 Å) [LaTe₆ octahedron, angles 83 to 97°]", "La3": "1 Rh at 2.66 Å and 5 Te (4 at 3.25 and 1 at 3.43 Å)", "Rh": "6 La (2 at 2.66 and 4 at 3.20 Å, the nearest two 180° apart) [octahedron, uneven bonds]", "Te1": "6 La (1 at 3.22, 4 at 3.25 and 1 at 3.28 Å)", "Te2": "6 La (4 at 3.23, 1 at 3.26 and 1 at 3.43 Å)"}, "lowest_mixture_of_other_formulas": [{"formula": "LaTe", "space_group": "Fm-3m", "share_of_atoms": 0.8, "formation_energy_eV_per_atom": -1.842, "structure_is_from": "the Materials Project"}, {"formula": "LaRh", "space_group": "P6_3/mmc", "share_of_atoms": 0.2, "formation_energy_eV_per_atom": -0.777, "structure_is_from": "Alexandria"}], "energy_above_that_mixture_meV_per_atom": 40}, "structure": {"cell": {"a": 4.529, "c": 31.693}, "sites": [["La", "2a", 0, 0, 0], ["La", "4e", 0, 0, 0.2051], ["La", "4e", 0, 0, 0.416], ["Rh", "2b", 0, 0, 0.5], ["Te", "4e", 0, 0, 0.1017], ["Te", "4e", 0, 0, 0.3079]], "relaxed_in": "r²SCAN+rVV10", "before_relaxation": {"source": "a calculated one from the Alexandria database", "space_group": "I4/mmm", "cell": {"a": 4.541, "c": 31.801}, "sites": [["La", "2a", 0, 0, 0], ["La", "4e", 0, 0, 0.2051], ["La", "4e", 0, 0, 0.4145], ["Rh", "2b", 0, 0, 0.5], ["Te", "4e", 0, 0, 0.1018], ["Te", "4e", 0, 0, 0.3076]]}}, "notes_on_the_results": {"notes": ["Through its 2 Te, La1 shares corners with 10 La (La–Te–La 80 to 180°). Through its 6 Te, La2 shares edges with 12 La, and corners with 6 La (La–Te–La 165 to 180°). Through its 5 Te, La3 shares edges with 8 La, and corners with 9 La (La–Te–La 80 to 180°). That count leaves out Rh.", "No lower state came from starting with parallel spins."], "on_the_method": {"known_error": "On compounds with a large volume per atom in our tests, it missed measured formation enthalpies by 0.06 eV per atom and volumes by 1.7% on average. Its competing phases and elements may have used any of our builds. Put on one zero, their energies agreed within 0.13 meV per atom in nine of ten, but about one magnetic run in fifty ended in another state."}}, "run_times": {"relaxation_and_ground_state": ["The learned potential PET-MAD, first guess at the structure, which DFT may not use (10 atoms): 14 s on 4 vCPUs (AMD EPYC).", "r²SCAN+rVV10 single point, 5 runs (10 atoms): from 13 s (128 k-points, light settings) to 21 s (128 k-points, spin-polarised, light settings) on 4 vCPUs (AMD EPYC), summing to 84 s.", "r²SCAN+rVV10 relaxation (10 atoms, 128 k-points, 5 steps): 13 s on 16 vCPUs (AMD EPYC).", "r²SCAN+rVV10 single point with band energies (10 atoms, 144 k-points, bands at 91 k-points): 12 s on 16 vCPUs (AMD EPYC).", "r²SCAN+rVV10 single point with density of states (10 atoms, 81 k-points, 648-point k-mesh for the density of states): 8 s on 16 vCPUs (AMD EPYC).", "r²SCAN+rVV10+SOC single point with density of states (10 atoms, 81 k-points, 648-point k-mesh for the density of states): 32 s on 16 vCPUs (AMD EPYC).", "Together these used 24 vCPU-minutes."]}}